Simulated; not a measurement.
{"formula": "YNi2B2C", "space_group": "I4/mmm", "property": "relaxed structure and ground state", "method": {"name": "B3LYP", "program": "dft", "in_general": "The crystal is relaxed with density functional theory in a plane-wave PAW code, using B3LYP, a hybrid functional that was fitted to molecules, with a fifth of exact exchange, with spin. DFT starts from a learned potential's guess (PET-MAD or PET-OMat) where that lies near the starting structure, and from the starting structure too where the guess goes far. A few collinear magnetic orders are tried wherever a moment survives, and the relaxation keeps the starting symmetry unless such an order lowers it. All this is at 0 K, for perfectly ordered crystals, without zero-point energy, spin–orbit coupling, a Hubbard U or long-range dispersion forces. Here r²SCAN relaxes each crystal first and searches its magnetic orders. B3LYP then relaxes it again on a coarser k-mesh, and its energy is corrected to the usual mesh by the change that r²SCAN shows between the two. In HSE06, where we tested it, that leaves an error of about 2 meV per atom in an insulator, and up to 20 in a metal. Where both functionals give a crystal no moments and a gap of over 0.15 eV, and r²SCAN shows that the coarser mesh displaces its structure, that is corrected in the same way.", "caveats": ["Elemental Ni's magnetic order and energy are in doubt, since its d orbitals have several states. In our tests in HSE06, a ferromagnet of lower symmetry lay 0.05 eV per atom below the cubic one that was compared."]}, "notes": ["B3LYP began from r²SCAN's result, and ran on a coarser k-mesh. Its energy is corrected to the usual mesh by the change that r²SCAN shows between the two, which in a metal leaves it uncertain by 5 to 20 meV per atom.", "Elemental Ni's magnetic order and energy are in doubt, since its d orbitals have several states. In our tests in HSE06, a ferromagnet of lower symmetry lay 0.05 eV per atom below the cubic one that was compared."], "values": {"volume_Å3_per_atom": 10.98, "density_g_per_cm3": 6.05, "formation_energy_eV_per_atom": -0.523, "band_gap_eV": 0.0, "magnetic_order": "none"}, "structure": {"cell": {"a": 3.583, "c": 10.259}, "sites": [["Y", "2a", 0, 0, 0], ["Ni", "4d", 0, 0.5, 0.25], ["B", "4e", 0, 0, 0.3552], ["C", "2b", 0, 0, 0.5]], "relaxed_in": "B3LYP", "starting_structure": "a calculated one from the Materials Project", "before_relaxation": {"space_group": "I4/mmm", "cell": {"a": 3.549, "c": 10.373}, "sites": [["Y", "2a", 0, 0, 0], ["Ni", "4d", 0, 0.5, 0.25], ["B", "4e", 0, 0, 0.3561], ["C", "2b", 0, 0, 0.5]]}}, "notes_on_the_results": {"notes": ["Relaxed YNi₂B₂C: space group I4/mmm, 6 atoms in the primitive cell, 10.98 Å³ per atom, 6.05 g/cm³", "Neighbours: Y has 4 C at 2.53 Å, 8 B at 2.94 Å, 8 Ni at 3.13 Å and 4 Y at 3.58 Å. Ni has 4 B at 2.09 Å, 4 Ni at 2.53 Å and 4 Y at 3.13 Å [NiB₄ tetrahedron, angles 105 to 118°]. B has 1 C at 1.49 Å and 4 Ni at 2.09 Å. C has 2 B at 1.49 Å (180° apart) and 4 Y at 2.53 Å.", "Formation energy: −0.523 eV per atom, from hcp Y (space group P6_3/mmc, antiferromagnetic in the lowest state that our search found in B3LYP, unlike the real metal), ferromagnetic fcc Ni (space group Fm-3m), α-rhombohedral B (space group R-3m) and graphite (space group P6_3/mmc).", "Magnetism: no moments. No lower state with moments came from a search in r²SCAN, or from a start with high spins in B3LYP.", "r²SCAN had relaxed the crystal to 10.74 Å³ per atom.", "Band gap (B3LYP): none, so it is a metal."]}, "run_times": {"this_calculation": ["r²SCAN single point, 13 runs: from 3 s (6 atoms, 243 k-points) to 57 s (6 atoms, 512 k-points, spin-polarised, light settings) on 4 vCPUs, summing to 4.0 min.", "r²SCAN relaxation (6 atoms, 576 k-points, 6 steps): 26 s on 4 vCPUs (Intel Xeon).", "B3LYP single point, 3 runs (6 atoms, 243 k-points): from 36 s to 69 s (both of those: spin-polarised) on 16 vCPUs (AMD EPYC), summing to 2.4 min.", "B3LYP relaxation (6 atoms, 243 k-points, 5 steps): 72 s on 16 vCPUs (AMD EPYC).", "Together these used 75 vCPU-minutes."]}}